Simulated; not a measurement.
{"formula": "Ac3SiSe2", "space_group": "Immm", "property": "orbital make-up of the electronic states", "method": {"name": "r²SCAN+rVV10, with Löwdin's projections of the states", "program": "our DFT code", "known_error": "In our tests on 61 crystals, our DFT code and VASP agreed within 0.05 eV on a centre and 1 point on a share nine times in ten, but another choice of orbitals often changes a share by 10 to 60% of itself, and typically moves a centre by 0.1 eV, or by 0.3 for an early metal's d and 0.7 for a metal's p."}, "notes": ["Our DFT code projects the states on free atoms' orbitals, made orthogonal by Löwdin's method, and our own script averages over energy, so counts and shares are approximate.", "A shell's centre is the mean energy of the middle 80% of its filled states, over all its element's atoms, and its marks are the means around their 10% and 90% points. Its count includes its share of the bonds, so a formally empty shell has one too.", "Energies are from the Fermi level, and states are counted down to −12 eV, or −17 for Ac 6d, Si 3p and Se 4p. A shell may have gaps between its marks, so its centre is a mean and needn't be a level. Weight in a distant band can pull a mark far out, and the centre too.", "Densities of states are of both spins, and are converged to about 5%, except beside narrow peaks and in dips. Those at the Fermi level are averaged over about 0.1 eV, so beside a steep edge they take in its tail.", "The rest of the states lies in shells that aren't named, such as most elements' outer s, or in no orbital, as between the atoms. Most metals' empty p shells aren't projected on, so their neighbours' counts and shares take in part of that weight.", "The d shell of Ac is wide enough to take in part of the neighbours' states, so its weight in the filled states and at the Fermi level can be too high.", "The f shell of Ac is empty in the free atom, so its count is mixed in from other states, and its weight in the filled states and at the Fermi level depends much on the projection.", "These states are calculated without spin–orbit coupling, which would split Se 4p."], "structure": {"cell": {"a": 4.531, "b": 6.357, "c": 13.543}, "sites": [["Ac", "2a", 0, 0, 0], ["Ac", "4i", 0, 0, 0.3404], ["Si", "2d", 0.5, 0, 0.5], ["Se", "4j", 0.5, 0, 0.1677]], "relaxed_in": "r²SCAN+rVV10", "starting_structure": "a calculated one from the Alexandria database"}, "values": {"filled_shells": {"Ac 6d": {"electrons_per_atom": 2.0, "centre_eV": null, "lower_mark_eV": null, "upper_mark_eV": -0.6}, "Ac 5f": {"electrons_per_atom": 0.3, "centre_eV": -3.02, "lower_mark_eV": -5.5, "upper_mark_eV": -0.7}, "Si 3p": {"electrons_per_atom": 3.1, "centre_eV": -1.51, "lower_mark_eV": -5.3, "upper_mark_eV": -0.9}, "Se 4p": {"electrons_per_atom": 4.5, "centre_eV": -4.16, "lower_mark_eV": -5.0, "upper_mark_eV": -3.5}}, "states_at_the_fermi_level_per_eV_per_atom": 0.31, "mean_states_per_eV_per_atom_in_ranges_from_the_fermi_level": {"−1.5 to 0 eV": 0.45, "−0.3 to 0 eV": 0.27, "0 to 0.3 eV": 0.36, "0 to 1.5 eV": 0.51}, "shares_at_the_fermi_level_percent": {"Ac 6d": 74, "Ac 5f": 11, "Si 3p": 7, "Se 4p": 4, "the rest": 3}, "states_at_the_fermi_level_per_eV_per_atom_of_its_element": {"Ac 6d": 0.46, "Ac 5f": 0.067, "Si 3p": 0.14, "Se 4p": 0.041}}, "ground_state": {"method": "r²SCAN+rVV10", "program": "our DFT code", "energy_above_hull_meV_per_atom": 0, "magnetic_order": "none"}, "notes_on_the_results": {"notes": ["Part of Ac 6d lies far down, among the s bands, which pull its lower mark down to −10.6 eV, and can pull its centre too, which comes out at −3.14 eV, so neither is given as a value.", "Within 1.5 eV of the Fermi level the density of states, per eV and atom and averaged over about 0.1 eV, is highest (1.01) at the lower end of that range. Within 1.5 eV of the Fermi level it is lowest (0.14) at −0.65 eV."]}, "run_times": {"this_property": ["Our DFT code, r²SCAN+rVV10 single point with density of states (6 atoms, 8×8×8 k-mesh, 15×15×15 k-mesh for the density of states): 59 s on 16 vCPUs (Intel Xeon)."]}}